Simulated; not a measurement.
{"formula": "Y2AgTe", "space_group": "Cmcm", "property": "electric field gradients and quadrupole couplings", "method": {"name": "r²SCAN+rVV10", "program": "dft", "known_error": "In our tests on 74 crystals, 83 quadrupole couplings of various elements lay typically 10% from the measured ones, and within 25% four times in five, though small ones can be far off."}, "notes": ["The gradients are for atoms at rest. Vzz is the tensor's principal value of largest size. A site's number counts its element's sites in the structure's order.", "Spin–orbit coupling is left out, which can move the gradients at and beside Te. In our tests it moved some heavy elements' by next to nothing, and Bi's in Bi₂Se₃ by over half."], "caution": "Some of these results are doubtful; see the notes after them.", "structure": {"cell": {"a": 4.157, "b": 23.769, "c": 4.348}, "sites": [["Y", "4c", 0, 0.0639, 0.25], ["Y", "4c", 0, 0.3289, 0.25], ["Ag", "4c", 0, 0.4591, 0.25], ["Te", "4c", 0, 0.1951, 0.25]], "relaxed_in": "r²SCAN+rVV10", "starting_structure": "a calculated one from the Alexandria database"}, "values": {"sites": {"Y1": {"Vzz_1e21_V_per_m2": 2.65, "asymmetry": 0.53}, "Y2": {"Vzz_1e21_V_per_m2": -1.55, "asymmetry": 0.15}, "Ag": {"Vzz_1e21_V_per_m2": -8.47, "asymmetry": 0.23, "Vzz_axis": "along b (towards a neighbouring Y)"}, "Te": {"Vzz_1e21_V_per_m2": -2.42, "asymmetry": 0.22}}}, "ground_state": {"method": "r²SCAN+rVV10", "program": "dft", "energy_above_hull_meV_per_atom": 21, "magnetic_order": "none"}, "notes_on_the_results": {"notes": ["By Löwdin's projections, Ag's d orbitals hold 9.73 electrons, and dxy + dx²−y² − (dxz + dyz)/2 − dz² is 0.00, with z along the axis of Vzz. These counts move charge from anions to cations, so they compare only between sites with like neighbours, and to about 0.03 electron. A positive imbalance makes Vzz more positive, but uneven p orbitals, which aren't counted, often outweigh it.", "At Y1, Y2 and Te, a coarser mesh of k-points may change the gradient by up to a quarter, or by 0.04 × 10²¹ V/m² where it is small."]}, "run_times": {"this_property": ["r²SCAN+rVV10 single point with electric field gradients, 2 runs (8 atoms): 15 s (880 k-points) and 21 s (1,920 k-points) on 16 vCPUs (AMD EPYC).", "r²SCAN+rVV10 single point (8 atoms, 480 k-points): 13 s on 16 vCPUs (AMD EPYC).", "Together these used 13 vCPU-minutes."]}}